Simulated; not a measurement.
{"material": "amorphous SiO₂/largely crystalline HfO₂ with an oxide layer of 75% Ag and 25% Ti", "family": "dipole layers between amorphous silica and largely crystalline hafnia", "design": {"dopant": "Ag", "codopant": "Ti", "share": 25}, "added_cations_1e14_per_cm2": {"Ag": 5.44, "Ti": 1.81}, "method": "Learned potentials made this structure. NEP89 quenched the two films, and PET-MAD relaxed them, and then, with every mass set to 25 u, melted the middle of the stack at 5000 K, held it at 3200 K for 4.5 ps, cooled it to 1400 K in 9 ps and then to 100 K, and relaxed it. r²SCAN at 500 eV (PAW, Γ point, dipole correction) then relaxed it for up to 12 steps, towards 0.12 eV/Å. Atoms tagged 0 stayed where the potentials put them, and those tagged 2 moved as one body. The undoped stacks' and crystalline oxides' values were calculated beforehand in the DFT code, with the same PAW files. A threshold shift is the vacuum step of a blank, which is the same stack with a layer of HfO₂, less this stack's.", "check_against_measurements": "This method missed its check: for six elements, differences between mean shifts were 0.32 V off, where 0.25 was allowed and predicting no change gives 0.44. That supports a large change's direction, and not its size. The other quantities are unchecked. No measured shift was compared for Ag. Measured with Ti alone, in other stacks: about +0.25 V for 1 nm of its oxide (Maeng et al., Applied Physics Letters 96, 082905, 2010).", "limits": "There is no silicon channel, gate metal or fixed charge, and the layer was put at the interface by hand. The potentials have no explicit long-range electrostatics. PET-MAD's energies favour large dipoles more than r²SCAN's do, so it probably exaggerates differences between layers. The slab's free faces can set its gap. The melt's height is fixed by an assumed volume for each oxide, which the added thickness mostly repeats.", "note": "This is one small glass. Its step scatters from glass to glass by 0.6 to 1.2 V, depending on the layer, so only the mean of many is a prediction. A state's shares are as the DFT code divides it among the atoms, and another division would give other shares.", "zero_of_the_shifts": "The blank only adds HfO₂ to HfO₂, which should shift nothing, yet its vacuum step lies 0.26 ± 0.05 V from that of the stack with no layer, for an unknown cause. So the zero of these shifts is unsure by about that much, and those from the blank were mostly more negative than the measured ones.", "threshold_shift_of_all_cells_V": {"mean": -0.882, "standard_error": 0.079, "cells": 122, "mean_from_the_stack_with_no_layer": -0.603}, "r2SCAN": {"vacuum_step_hafnia_less_silica_eV": 0.638, "slab_gap_eV": 2.212, "highest_filled_state_shares": {"O": 0.65, "Si": 0.02, "Hf": 0.01, "Ag": 0.31, "Ti": 0.0}, "lowest_empty_state_shares": {"O": 0.47, "Si": 0.07, "Hf": 0.01, "Ag": 0.43, "Ti": 0.01}, "threshold_shift_V": -2.562, "largest_force_left_eV_per_angstrom": 0.633, "dopants": {"Ag": {"effective_coordination_number": 3.08, "oxygen_bond_angstrom": 2.275, "share_of_its_oxygens_on_Si": 0.56, "share_of_its_oxygens_on_Hf": 0.39}, "Ti": {"effective_coordination_number": 4.07, "oxygen_bond_angstrom": 1.841, "share_of_its_oxygens_on_Si": 0.33, "share_of_its_oxygens_on_Hf": 0.56}}, "Si_O_Si_bridges": 45, "oxygens_on_one_Si": 6, "O_O_bonds": 0}, "structure_from_the_learned_potentials": {"cell_angstrom": [10.5, 10.5, 29.0], "elements": "O O O O O Si O Si O O O O Si O Si O Si O Si O O O O Si O Si Si Si O Si O O O Si O Si Si O Si Si O O Si O O Si O Si O O O O O O O Si Si O O O O Si O O O O O O Si O O Si O O O O Hf O Hf Hf Hf Hf O O O O O O O Hf O O O O O O Hf O Hf Hf O O O O O O Hf O O O O Hf O Hf O O O Hf O Hf O O O O Hf O O O O O Hf Hf Hf O O Hf Hf O O Hf O Hf Hf Hf O O O Ag O Ti Ti O Ag Ag Ag Ag Ag O O", "tags": "111010001010100110011111111010010001111111010010001100111010000001000010112111222221212221211121221211112122112121212222221122122212111112112112111111111111111", "positions_angstrom": [[4.201, 2.2, 10.213], [2.682, 7.85, 10.232], [6.058, 6.611, 12.304], [7.817, 4.798, 8.212], [8.631, 2.835, 11.551], [1.522, 1.25, 6.462], [5.402, 3.393, 7.956], [4.64, 0.647, 6.593], [6.315, 9.627, 13.005], [2.52, 8.545, 5.642], [3.979, 4.688, 9.98], [1.077, 5.396, 6.942], [4.364, 0.67, 9.664], [9.558, 6.74, 8.174], [8.636, 4.002, 7.056], [9.514, 1.13, 9.777], [4.808, 5.711, 12.867], [3.071, 0.876, 6.348], [10.462, 2.067, 8.815], [3.768, 9.12, 12.381], [0.583, 8.027, 17.751], [7.531, 6.62, 10.102], [4.53, 1.021, 13.333], [9.255, 4.343, 11.64], [0.381, 1.558, 12.071], [2.766, 7.898, 11.939], [4.945, 10.232, 12.436], [1.106, 8.886, 6.359], [8.348, 5.42, 12.41], [4.436, 5.568, 5.96], [0.708, 10.421, 5.899], [0.799, 2.955, 9.934], [4.964, 9.688, 5.959], [10.241, 6.297, 6.754], [1.336, 2.779, 5.856], [7.915, 9.442, 13.007], [5.114, 2.037, 14.563], [1.379, 7.971, 12.679], [3.971, 3.507, 11.144], [9.335, 1.361, 11.408], [4.679, 5.67, 14.458], [9.523, 4.995, 10.173], [2.011, 4.146, 6.488], [8.384, 9.2, 14.511], [1.316, 8.785, 7.986], [4.153, 4.334, 8.44], [2.588, 3.2, 11.909], [5.995, 3.208, 6.431], [0.04, 7.7, 5.976], [4.352, 5.691, 7.581], [3.885, 3.122, 14.942], [8.621, 0.181, 12.192], [7.597, 3.036, 6.326], [9.241, 5.176, 6.087], [3.004, 10.284, 9.465], [1.064, 2.978, 11.526], [7.573, 6.703, 11.781], [9.753, 3.099, 7.797], [8.252, 8.096, 12.134], [5.626, 4.54, 5.566], [3.855, 8.33, 7.881], [4.02, 8.399, 6.251], [4.667, 7.1, 5.515], [5.421, 1.825, 5.827], [1.115, 1.322, 8.007], [5.268, 0.018, 10.833], [2.792, 3.655, 7.842], [5.012, 0.698, 8.177], [2.661, 8.774, 8.903], [3.067, 4.83, 5.446], [4.931, 4.204, 12.218], [8.626, 5.834, 9.142], [3.858, 2.654, 17.779], [5.71, 0.211, 19.86], [2.259, 1.962, 23.552], [2.315, 5.711, 16.089], [3.988, 9.25, 19.431], [8.078, 8.534, 17.606], [7.509, 8.36, 23.125], [2.257, 5.773, 22.03], [0.508, 8.361, 23.128], [0.509, 3.109, 23.127], [7.509, 6.886, 21.737], [9.227, 0.278, 19.945], [0.508, 9.611, 21.543], [3.925, 0.068, 17.958], [0.509, 1.638, 21.738], [5.76, 7.214, 23.551], [0.509, 4.361, 21.545], [5.723, 6.756, 18.004], [9.256, 9.654, 23.498], [2.21, 0.225, 19.839], [2.417, 5.488, 19.712], [0.436, 5.497, 18.02], [9.257, 1.962, 23.551], [9.291, 2.96, 19.843], [4.009, 8.359, 23.128], [7.507, 1.637, 21.737], [5.497, 1.346, 17.954], [5.758, 5.773, 22.029], [9.283, 8.243, 19.725], [2.048, 0.966, 16.053], [5.672, 5.468, 19.85], [4.454, 5.14, 17.548], [2.258, 7.213, 23.554], [2.201, 8.178, 19.679], [5.757, 0.524, 22.027], [9.258, 7.212, 23.553], [5.905, 8.255, 19.357], [0.309, 0.243, 17.994], [4.006, 4.359, 21.546], [0.516, 9.378, 19.457], [7.508, 9.61, 21.541], [2.15, 6.759, 18.122], [4.006, 9.609, 21.544], [2.27, 2.963, 19.654], [2.256, 9.654, 23.502], [2.258, 0.524, 22.028], [0.509, 6.887, 21.738], [9.258, 0.525, 22.026], [5.758, 1.964, 23.552], [5.758, 4.405, 23.504], [7.542, 5.812, 18.102], [9.279, 5.505, 19.919], [7.508, 3.109, 23.128], [4.008, 1.637, 21.738], [8.197, 3.258, 17.635], [4.008, 6.886, 21.741], [7.506, 4.36, 21.544], [2.255, 4.404, 23.504], [7.562, 4.227, 19.387], [9.258, 5.774, 22.028], [7.541, 9.553, 19.394], [6.275, 7.287, 16.113], [5.896, 2.953, 19.271], [2.168, 1.436, 17.989], [4.071, 4.001, 19.368], [9.258, 4.403, 23.501], [9.143, 6.704, 16.063], [9.291, 1.628, 18.345], [5.759, 9.655, 23.501], [0.56, 4.054, 19.453], [9.338, 6.832, 18.255], [4.008, 3.109, 23.129], [3.9, 7.748, 17.884], [6.422, 2.794, 14.025], [0.489, 2.765, 17.813], [7.437, 3.156, 15.752], [7.491, 0.61, 18.02], [3.822, 4.737, 15.793], [7.905, 7.976, 15.884], [0.234, 4.16, 12.278], [1.528, 6.943, 14.516], [5.123, 7.037, 9.75], [1.271, 9.418, 16.035], [1.297, 1.17, 14.158], [9.854, 4.481, 16.14], [3.536, 6.466, 12.202], [5.499, 1.26, 15.943]]}, "structure_after_r2SCAN": {"cell_angstrom": [10.5, 10.5, 29.0], "elements": "O O O O O Si O Si O O O O Si O Si O Si O Si O O O O Si O Si Si Si O Si O O O Si O Si Si O Si Si O O Si O O Si O Si O O O O O O O Si Si O O O O Si O O O O O O Si O O Si O O O O Hf O Hf Hf Hf Hf O O O O O O O Hf O O O O O O Hf O Hf Hf O O O O O O Hf O O O O Hf O Hf O O O Hf O Hf O O O O Hf O O O O O Hf Hf Hf O O Hf Hf O O Hf O Hf Hf Hf O O O Ag O Ti Ti O Ag Ag Ag Ag Ag O O", "tags": "111010001010100110011111111010010001111111010010001100111010000001000010112111222221212221211121221211112122112121212222221122122212111112112112111111111111111", "positions_angstrom": [[4.305, 2.068, 10.291], [2.722, 7.77, 10.18], [6.031, 6.55, 12.257], [7.817, 4.798, 8.212], [8.64, 2.81, 11.401], [1.522, 1.25, 6.462], [5.402, 3.393, 7.956], [4.64, 0.647, 6.593], [6.413, 9.398, 12.866], [2.52, 8.545, 5.642], [3.966, 4.593, 9.981], [1.077, 5.396, 6.942], [4.393, 0.579, 9.662], [9.558, 6.74, 8.174], [8.636, 4.002, 7.056], [9.513, 1.084, 9.682], [4.841, 5.571, 12.899], [3.071, 0.876, 6.348], [10.462, 2.067, 8.815], [3.855, 8.865, 12.321], [0.898, 7.844, 17.25], [7.51, 6.583, 10.082], [4.665, 0.809, 12.999], [9.25, 4.302, 11.596], [0.346, 1.526, 11.975], [2.786, 7.705, 11.906], [5.04, 9.949, 12.264], [1.106, 8.886, 6.359], [8.307, 5.329, 12.38], [4.436, 5.568, 5.96], [0.708, 10.421, 5.899], [0.79, 2.965, 9.911], [4.964, 9.688, 5.959], [10.241, 6.297, 6.754], [1.336, 2.779, 5.856], [8.014, 9.372, 12.844], [5.396, 1.821, 14.121], [1.364, 7.852, 12.542], [4.02, 3.414, 11.146], [9.314, 1.333, 11.298], [4.822, 5.423, 14.464], [9.546, 5.012, 10.161], [2.011, 4.146, 6.488], [8.614, 9.278, 14.301], [1.316, 8.785, 7.986], [4.153, 4.334, 8.44], [2.593, 3.147, 11.852], [5.995, 3.208, 6.431], [0.04, 7.7, 5.976], [4.352, 5.691, 7.581], [4.142, 2.841, 14.382], [8.58, 0.104, 11.953], [7.597, 3.036, 6.326], [9.241, 5.176, 6.087], [2.977, 10.28, 9.462], [1.066, 2.954, 11.501], [7.552, 6.624, 11.759], [9.753, 3.099, 7.797], [8.353, 7.962, 12.082], [5.626, 4.54, 5.566], [3.855, 8.33, 7.881], [4.02, 8.399, 6.251], [4.667, 7.1, 5.515], [5.421, 1.825, 5.827], [1.115, 1.322, 8.007], [5.312, -0.305, 10.643], [2.792, 3.655, 7.842], [5.012, 0.698, 8.177], [2.661, 8.774, 8.903], [3.067, 4.83, 5.446], [5.04, 4.116, 12.14], [8.626, 5.834, 9.142], [4.061, 2.77, 17.065], [5.996, 0.031, 19.36], [2.518, 1.75, 23.053], [2.234, 4.882, 15.512], [4.24, 9.152, 18.922], [8.426, 8.394, 17.158], [7.767, 8.148, 22.626], [2.516, 5.561, 21.531], [0.767, 8.149, 22.629], [0.767, 2.897, 22.628], [7.768, 6.675, 21.238], [9.486, 0.073, 19.426], [0.766, 9.399, 21.044], [4.198, 0.103, 17.534], [0.768, 1.426, 21.238], [6.018, 7.003, 23.052], [0.768, 4.149, 21.046], [5.882, 6.616, 17.482], [9.515, 9.442, 23.0], [2.473, 0.009, 19.337], [2.615, 5.302, 19.343], [0.74, 5.36, 17.603], [9.516, 1.75, 23.052], [9.524, 2.767, 19.346], [4.268, 8.148, 22.629], [7.766, 1.425, 21.238], [5.848, 1.239, 17.482], [6.016, 5.561, 21.53], [9.578, 8.018, 19.253], [2.329, 0.789, 15.603], [5.923, 5.307, 19.333], [4.278, 5.264, 17.272], [2.517, 7.001, 23.054], [2.485, 7.964, 19.219], [6.016, 0.312, 21.528], [9.517, 7.001, 23.054], [6.152, 8.089, 18.805], [0.603, 0.1, 17.527], [4.265, 4.147, 21.047], [0.779, 9.173, 18.956], [7.766, 9.398, 21.042], [2.493, 6.572, 17.737], [4.265, 9.398, 21.045], [2.542, 2.765, 19.109], [2.514, 9.443, 23.002], [2.516, 0.312, 21.529], [0.767, 6.676, 21.239], [9.517, 0.313, 21.527], [6.017, 1.752, 23.053], [6.016, 4.193, 23.004], [7.753, 5.7, 17.602], [9.512, 5.285, 19.398], [7.767, 2.897, 22.629], [4.267, 1.425, 21.239], [8.395, 3.081, 17.142], [4.266, 6.674, 21.242], [7.765, 4.148, 21.045], [2.514, 4.192, 23.005], [7.8, 4.086, 18.87], [9.517, 5.562, 21.53], [7.807, 9.362, 18.921], [6.533, 7.239, 15.657], [6.076, 2.828, 18.75], [2.41, 1.28, 17.524], [4.276, 3.909, 18.898], [9.516, 4.191, 23.002], [9.433, 6.52, 15.586], [9.534, 1.457, 17.85], [6.017, 9.443, 23.002], [0.788, 3.875, 18.976], [9.623, 6.626, 17.771], [4.267, 2.897, 22.63], [4.11, 7.78, 17.333], [6.742, 2.448, 13.504], [0.712, 2.612, 17.314], [7.858, 2.982, 15.162], [7.741, 0.428, 17.528], [3.822, 4.166, 15.592], [8.185, 7.847, 15.483], [0.217, 4.116, 12.268], [0.688, 6.788, 14.289], [5.103, 7.095, 9.905], [1.559, 9.208, 15.52], [1.257, 1.145, 13.952], [10.681, 4.05, 15.468], [3.518, 6.272, 12.22], [5.793, 1.086, 15.509]]}, "run_times": ["melt and quench of 2 cells with the learned potential PET-MAD, 64 runs (159 atoms): 2,038 to 5,096 s each on 4 vCPUs (AMD EPYC, Intel Xeon).", "r²SCAN relaxation, 122 runs (159 atoms): 91 to 1,051 s each on 16 vCPUs (AMD EPYC, Intel Xeon).", "HSE06 single point, 4 runs (159 atoms): 439 to 852 s each on 16 vCPUs (AMD EPYC, Intel Xeon)."]}